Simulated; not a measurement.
{"series": "The antiphase boundary on (1 1 0) in zinc-blende BN, by normal strain", "what_changes": "the normal strain", "about": "These values are gathered from the members' own records, and the series may have further members that aren't given here. A pair of members is compared in the methods that have both. The methods disagree on it if two put it in opposite orders, each by more than any stated margin, and it's otherwise too close to tell if one is within that margin. Signs are counted likewise. A percentage is null where the mean size is within the margin. Agreement between methods doesn't show that they're right.", "quantities": [{"quantity": "the fault's energy, in mJ/m²", "methods_and_checks": [{"for": ["−3% of normal strain", "+3% of normal strain"], "about": "r²SCAN relaxed a member in the DFT code, with plane waves and PAW, and any other functional is a single point on that structure, scaled to its own volume but for HSE06 and TASK. The strain lies along the normal, with the plane's lattice held, and the crystal free to shear. Every functional's energy is at r²SCAN's constant normal stress, and counts the work done against that, which is most of the strain's effect, so their agreement on it says little. Boundaries of this sort haven't been checked against measurements. The effect of strain or of carriers hasn't been checked against measurements."}, {"for": ["none"], "about": "r²SCAN relaxed a member in the DFT code, with plane waves and PAW, and any other functional is a single point on that structure, scaled to its own volume but for HSE06 and TASK. Boundaries of this sort haven't been checked against measurements."}], "members": [{"member": "−3% of normal strain", "r2SCAN": 6380.0, "HSE06": 6307.0, "PBEsol": 6013.0, "LDA": 6171.0}, {"member": "none", "r2SCAN": 6168.0, "HSE06": 6112.0, "PBEsol": 5817.0, "LDA": 5983.0}, {"member": "+3% of normal strain", "r2SCAN": 5973.0, "HSE06": 5937.0, "PBEsol": 5637.0, "LDA": 5811.0}], "agreement": {"margin": 2.0, "all methods": {"on_each_member's_sign": {"agree": 3, "disagree": 0}, "on_each_pair's_order": {"agree": 3, "disagree": 0}}, "HSE06 against r2SCAN": {"on_each_member's_sign": {"agree": 3, "disagree": 0}, "on_each_pair's_order": {"agree": 3, "disagree": 0}, "mean_difference": -55.0, "mean_absolute_difference_as_percent_of_the_mean_size": 0.9, "mean_absolute_difference_in_changes_between_members_as_percent_of_their_mean_size": 9.1}, "PBEsol against r2SCAN": {"on_each_member's_sign": {"agree": 3, "disagree": 0}, "on_each_pair's_order": {"agree": 3, "disagree": 0}, "mean_difference": -351.0, "mean_absolute_difference_as_percent_of_the_mean_size": 5.7, "mean_absolute_difference_in_changes_between_members_as_percent_of_their_mean_size": 7.6}, "LDA against r2SCAN": {"on_each_member's_sign": {"agree": 3, "disagree": 0}, "on_each_pair's_order": {"agree": 3, "disagree": 0}, "mean_difference": -185.0, "mean_absolute_difference_as_percent_of_the_mean_size": 3.0, "mean_absolute_difference_in_changes_between_members_as_percent_of_their_mean_size": 11.5}}}, {"quantity": "the narrowing of the gap in the repeated cell, in eV", "methods_and_checks": [{"for": ["−3% of normal strain", "+3% of normal strain"], "about": "Repeating the fault confines an edge that it doesn't bind, which lessens a narrowing or makes it negative. A lone fault has no such part. r²SCAN relaxed a member in the DFT code, with plane waves and PAW, and any other functional is a single point on that structure, scaled to its own volume but for HSE06 and TASK. Against 12 measured falls of an exciton's energy at stacking faults, HSE06's narrowing had a median error of 23% (0.03 eV). It was within 15% for six of seven faults in 4H-SiC and 78% too large for the (4,1) fault, and 31 to 52% too small in GaN, ZnO and GaAs. Other boundaries' levels weren't checked. Cells half as long again moved five narrowings by 0.02 eV (14%) on average, and more than doubled 3C-SiC's, which is polar. The effect of strain or of carriers hasn't been checked against measurements."}, {"for": ["none"], "about": "Repeating the fault confines an edge that it doesn't bind, which lessens a narrowing or makes it negative. A lone fault has no such part. r²SCAN relaxed a member in the DFT code, with plane waves and PAW, and any other functional is a single point on that structure, scaled to its own volume but for HSE06 and TASK. Against 12 measured falls of an exciton's energy at stacking faults, HSE06's narrowing had a median error of 23% (0.03 eV). It was within 15% for six of seven faults in 4H-SiC and 78% too large for the (4,1) fault, and 31 to 52% too small in GaN, ZnO and GaAs. Other boundaries' levels weren't checked. Cells half as long again moved five narrowings by 0.02 eV (14%) on average, and more than doubled 3C-SiC's, which is polar."}], "members": [{"member": "−3% of normal strain", "HSE06": 1.266, "r2SCAN": 1.283, "TASK": 1.482}, {"member": "none", "HSE06": 1.282, "r2SCAN": 1.309, "TASK": 1.516}, {"member": "+3% of normal strain", "HSE06": 1.083, "r2SCAN": 1.159, "TASK": 1.398}], "agreement": {"margin": 0.01, "all methods": {"on_each_member's_sign": {"agree": 3, "disagree": 0}, "on_each_pair's_order": {"agree": 3, "disagree": 0}}, "r2SCAN against HSE06": {"on_each_member's_sign": {"agree": 3, "disagree": 0}, "on_each_pair's_order": {"agree": 3, "disagree": 0}, "mean_difference": 0.04, "mean_absolute_difference_as_percent_of_the_mean_size": 3.3, "mean_absolute_difference_in_changes_between_members_as_percent_of_their_mean_size": 29.6}, "TASK against HSE06": {"on_each_member's_sign": {"agree": 3, "disagree": 0}, "on_each_pair's_order": {"agree": 3, "disagree": 0}, "mean_difference": 0.255, "mean_absolute_difference_as_percent_of_the_mean_size": 21.1, "mean_absolute_difference_in_changes_between_members_as_percent_of_their_mean_size": 49.7}}}]}